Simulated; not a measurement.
{"formula": "YbPt2B", "space_group": "P6_222", "property": "plasma frequency and Fermi velocity", "method": {"name": "r²SCAN", "program": "The DFT code and BoltzTraP2 26.3.1", "known_error": "In our tests on 28 metals, its plasma frequencies missed the measured ones by 13% in the median and were mostly too high, most of all in the magnets Fe and FeSn, at 1.7 and 2.6 times the measured."}, "notes": ["BoltzTraP2 interpolated the bands from 567 irreducible k-points. The sums over the Fermi surface are at 300 K, without spin–orbit coupling. The plasma frequency is Drude's, unscreened. All electrons are taken to have one mean free path λ, which isn't calculated. Correlations that make electrons heavier are left out.", "These are the figures of the magnetic order that is given, and can change much with that order.", "The remaining notes are on the crystal's structure and ground state.", "r²SCAN binds trivalent Yb too weakly, by about 0.6 eV for each Yb atom beyond its usual error, and divalent YbCl₂ by 0.4, in our tests against measurement. It also puts Yb's filled 4f levels too high, which narrows the gap of a compound of divalent Yb or closes it.", "r²SCAN can give a metal moments that are too large, or that the real one lacks, and can choose the wrong order."], "caution": "The crystal's structure or ground state is in some doubt; see the notes after the results.", "structure": {"cell": {"a": 5.378, "c": 7.694}, "sites": [["Yb", "3c", 0.5, 0, 0], ["Pt", "6i", 0.1482, 0.2964, 0], ["B", "3d", 0.5, 0, 0.5]], "relaxed_in": "r²SCAN", "starting_structure": "a calculated one from the Materials Project"}, "values": {"plasma_frequency_eV": 1.39, "rms_fermi_velocity_1e5_m_per_s": 0.81, "resistivity_times_mean_free_path_1e-16_ohm_m2": 29.5, "lowest_plasma_frequency_eV": 1.34, "highest_plasma_frequency_eV": 1.5, "resistivity_times_mean_free_path_along_best_axis_1e-16_ohm_m2": 28.6, "resistivity_times_mean_free_path_along_worst_axis_1e-16_ohm_m2": 30.0, "spin_polarisation_of_current_percent": 24}, "ground_state": {"method": "r²SCAN", "program": "dft", "energy_above_hull_meV_per_atom": 0, "magnetic_order": "ferrimagnetic", "kind_of_order_is_decided_in_this_method": false}, "notes_on_the_results": {"notes": ["The plasma frequency is 1.34 eV in the ab plane and 1.50 along c, with a root mean square of 1.39.", "The resistivity times λ is 30.0 × 10⁻¹⁶ Ω m² in the ab plane and 28.6 along c, with a harmonic mean of 29.5.", "The mean plasma frequency is 1.09 eV for the majority spin and 0.86 eV for the minority spin, which add in squares. In these sums the two spins have 0.63 and 1.19 states per eV and atom, with root-mean-square velocities of 1.08 and 0.62 × 10⁵ m/s. With one relaxation time, the current's spin polarisation is 24%, in favour of the majority spin.", "The remaining notes are on the crystal's structure and ground state.", "The magnetic order is undecided, since the lowest states are too close to rank with confidence."]}, "run_times": {"this_property": ["r²SCAN single point with band energies, with its SCF unconverged, 6 runs (12 atoms, 800 k-points, spin-polarised): from 6.4 min (bands at 100 k-points) to 7.3 min (bands at 320 k-points) on 16 vCPUs (AMD EPYC), summing to 41 min.", "r²SCAN single point with band energies, 6 runs (12 atoms, 800 k-points, spin-polarised): from 7.3 min (bands at 215 k-points) to 8.8 min (bands at 320 k-points) on 32 vCPUs (AMD EPYC), summing to 49 min.", "BoltzTraP2, band interpolation and Boltzmann transport, 3 runs (12 atoms): from 6 s (20 bands, 100 irreducible k-points) to 10 s (21 bands, 567 irreducible k-points) on 4 vCPUs, summing to 23 s.", "Together these used 37 vCPU-hours."]}}